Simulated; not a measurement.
{"formula": "Ba3Pd2Sn4", "space_group": "C2/m", "property": "electric field gradients and quadrupole couplings", "method": {"name": "r²SCAN", "program": "our DFT code", "known_error": "In our tests on 74 crystals, 83 quadrupole couplings of various elements lay typically 10% from the measured ones, and within 25% four times in five, though small ones can be far off."}, "notes": ["The gradients are for atoms at rest. Vzz is the tensor's principal value of largest size. A coupling is the size of eQVzz/h, for the isotope's tabulated quadrupole moment Q (Stone, IAEA, INDC(NDS)-0833, 2021). A site's number counts its element's sites in the structure's order.", "Spin–orbit coupling is left out, which can move the gradients at and beside Sn. In our tests it moved some heavy elements' by next to nothing, and Bi's in Bi₂Se₃ by over half.", "The gradient at Pd is what is left of large parts that cancel. In our repeats of gradients over 0.3 × 10²¹ V/m² that passed our other checks, our DFT code's and VASP's sizes differed by over a quarter at 3 of 36 sites of Pd and 12 of 55 of Pt."], "caution": "Some of these results are doubtful; see the notes after them.", "structure": {"cell": {"a": 13.191, "b": 4.602, "c": 9.703, "beta": 97.75}, "sites": [["Ba", "2a", 0, 0, 0], ["Ba", "4i", 0.3296, 0, 0.3432], ["Pd", "4i", 0.3933, 0, 0.7224], ["Sn", "4i", 0.0507, 0, 0.377], ["Sn", "4i", 0.2761, 0, 0.9243]], "relaxed_in": "r²SCAN", "starting_structure": "a calculated one from the Alexandria database"}, "values": {"sites": {"Ba1": {"Vzz_1e21_V_per_m2": -5.16, "asymmetry": 0.86, "Vzz_axis": "at 28° to its shortest bond (to Sn)", "isotope": "137Ba", "quadrupole_coupling_size_MHz": 29.5, "highest_NQR_line_MHz": 16.5}, "Ba2": {"Vzz_1e21_V_per_m2": -5.26, "asymmetry": 0.6, "Vzz_axis": "at 51° to its shortest bond (to Sn)", "isotope": "137Ba", "quadrupole_coupling_size_MHz": 30.0, "highest_NQR_line_MHz": 15.9}, "Pd": {"Vzz_1e21_V_per_m2": 6.24, "asymmetry": 0.78, "isotope": "105Pd", "quadrupole_coupling_size_MHz": 99.6, "highest_NQR_line_MHz": 27.3}, "Sn1": {"Vzz_1e21_V_per_m2": 5.56, "asymmetry": 0.52}, "Sn2": {"Vzz_1e21_V_per_m2": 8.04, "asymmetry": 0.54}}}, "ground_state": {"method": "r²SCAN", "program": "our DFT code", "energy_above_hull_meV_per_atom": 50, "magnetic_order": "none"}, "notes_on_the_results": {"notes": ["At Pd, Sn1 and Sn2, a coarser mesh of k-points may change the gradient by up to a quarter, or by 0.04 × 10²¹ V/m² where it is small.", "Where the asymmetry is near 1, Vzz's sign and axis say little."]}, "run_times": {"this_property": ["Our DFT code, r²SCAN single point with electric field gradients, 2 runs (9 atoms): 19 s (750 k-points) and 46 s (1,620 k-points) on 16 vCPUs (AMD EPYC)."]}}